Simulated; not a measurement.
{"formula": "Li2Th(AsO4)2", "space_group": "P2_1/c", "property": "band gap under pressure", "method": {"name": "r²SCAN, from cells of slightly less and more volume with the shape and atoms relaxed, at 0 K", "program": "dft", "known_error": "In our tests of r²SCAN on nine mostly stiff crystals without moments, the gap's dE/d ln V was on average 1.0 eV from the measured one and its dE/dP 7 meV per GPa, though a soft crystal's error per GPa can be many times that."}, "notes": ["The slopes leave out spin–orbit coupling, which can change them.", "The remaining notes are on the crystal's structure and ground state.", "The gap in r²SCAN is typically 20 to 30% too narrow, by our tests."], "values": {"gap_slope_with_pressure_meV_per_GPa": 32.7, "gap_slope_with_log_volume_eV": -2.13, "least_direct_gap_slope_with_log_volume_eV": -2.13, "hydrostatic_bulk_modulus_GPa": 65.2}, "structure": {"cell": {"a": 9.069, "b": 13.746, "c": 5.65, "beta": 106.06}, "sites": [["Li", "4e", 0.1047, 0.2473, 0.413], ["Li", "4e", 0.2354, 0.0652, 0.7108], ["Th", "4e", 0.3742, 0.6347, 0.5676], ["As", "4e", 0.1387, 0.6224, 0.9082], ["As", "4e", 0.3737, 0.1337, 0.2753], ["O", "4e", 0.047, 0.1473, 0.6373], ["O", "4e", 0.1867, 0.5485, 0.704], ["O", "4e", 0.2033, 0.1853, 0.2047], ["O", "4e", 0.2171, 0.5754, 0.192], ["O", "4e", 0.2298, 0.7254, 0.8497], ["O", "4e", 0.3965, 0.0549, 0.0526], ["O", "4e", 0.4225, 0.0916, 0.5669], ["O", "4e", 0.5096, 0.2149, 0.2369]], "relaxed_in": "r²SCAN", "starting_structure": "a measured one from the Crystallography Open Database"}, "ground_state": {"method": "r²SCAN", "program": "dft", "energy_above_hull_meV_per_atom": 1, "band_gap_eV": 5.04, "band_gap_with_spin_orbit_eV": 5.03, "magnetic_order": "none"}, "notes_on_the_results": {"notes": ["With 2% less and more volume (steps of 0.02 in ln V), and the shape and atoms relaxed, the pressure changes by +1.36 and −1.25 GPa, which is a bulk modulus of 65.2 GPa. Each 1% of volume changes a by 0.48%, b by 0.30% and c by 0.16%, and the angles too.", "The r²SCAN gap changes by +41 meV when squeezed and by −44 meV when stretched, so dE/d ln V is −2.13 eV and dE/dP is 32.7 meV per GPa.", "The gap stays direct, so the least direct gap has nearly the same slope."]}, "run_times": {"this_property": ["r²SCAN relaxation in a fixed cell, 9 runs (52 atoms, 64 k-points): from 39 s (4 steps) to 3.5 min (7 steps) on 16 vCPUs, summing to 17 min.", "r²SCAN single point with band energies, 3 runs (52 atoms): from 28 s (16 k-points, bands at 28 k-points) to 37 s (20 k-points, bands at 33 k-points) on 16 vCPUs (Intel Xeon), summing to 98 s.", "Together these used 4.9 vCPU-hours."]}}